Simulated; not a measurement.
{"title": "As in place of C, by its depth in H-covered diamond(111)", "sort": "surface segregation", "process": "epitaxy on diamond from the vapour, or its doping, pretreatment or contamination", "equation": "As (deep) + C (shallow) → As (shallow) + C (deep)", "surface": "H-covered diamond(111): unreconstructed. Each dangling bond bears H.", "series": [{"series": "surface segregation, as the crystal changes (dopant: As; face: (111); cover: H)", "what_changes": "the crystal", "here": "diamond"}, {"series": "surface segregation, as the dopant changes (crystal: diamond; face: (111); cover: H)", "what_changes": "the dopant", "here": "As"}, {"series": "surface segregation, as the face changes (dopant: As; crystal: diamond; cover: H)", "what_changes": "the face", "here": "(111)"}], "method": {"slab": "The slab has 12 atomic layers, and was built at the bulk's r²SCAN+rVV10 lattice constants. Its lowest two layers are held, as is the underside's ending of H. The top's reconstruction and cover were chosen, and weren't tested against others. The dopant was relaxed from the lattice's sites. No other form, such as an interstitial, was searched for. For this record DFT relaxed all but the 48 held atoms of the slab's 224 (AsC₁₉₁H₃₂), in a periodic cell of 10.06 by 10.06 Å at 120° (0.88 nm²) that is 25 Å high.", "dft": "Plane-wave PAW DFT in our DFT code, with a cutoff of 510 eV (around which the plane waves fade out), a 2×2 mesh of k-points shifted from Γ by 0.5 and 0.5 of a step, Gaussian smearing of 0.02 eV and a dipole correction. Each gas is one molecule in a box, at the same cutoff. Structures were converged on r²SCAN+rVV10's own forces, to 0.03 eV/Å unless a doubt says otherwise, by our optimiser, in which a learned potential only chooses the next point. Each energy is then a single point with a search for lower electronic states, magnetic ones included. The values in HSE06-D3(BJ), rev-vdW-DF2, RPBE and ωB97M-V are such single points on r²SCAN+rVV10's structures, and not those methods' own minima or saddles. RPBE has no dispersion term, so can put a state that dispersion binds, as it does a large adsorbed molecule, far too high. The values on a finer k-mesh are single points on the same structures.", "search": "Each slab was relaxed by DFT from the built lattice, with no search for rebuilt forms, so a lower form may exist.", "warnings": "The optimiser's points go through the program's interface for dynamics, which can warn of a trajectory's energy whenever the search jumps to an unrelated structure. A real change of electronic state at a given structure shows against its single point, and is then listed as a doubt."}, "known_errors": ["This sort of step missed our check against measurements. Against 6 measured segregation enthalpies on Si(001) and Ge(001), r²SCAN+rVV10 was off by 0.29 eV on average (53% of their mean size), and too low in 4. On the same structures the error was 0.30 eV (53%) in HSE06-D3(BJ), 0.26 eV (47%) in rev-vdW-DF2, 0.28 eV (51%) in RPBE. Of 9 differences over 0.3 eV between those cases, r²SCAN+rVV10 had the right sign in 8, and was off by 0.39 eV (72%) on average. The references are all one laboratory's, from growth that may not have reached equilibrium, and no compound was checked.", "On our structures, mostly of non-metals, VASP's single points repeated 133 of r²SCAN+rVV10's barriers to 0.008 eV on average (1% of their mean size), and 159 reaction energies to 0.012 eV (1%). A finer k-mesh moved such values by under 0.01 eV on average (under 1%), and by 0.17 eV at most.", "Segregation energies can depend more on the k-mesh than that average, where the dopant gives a carrier. A dopant can also give its carrier to the surface's own states, and its energy then needn't have levelled off by the deep reference's layer.", "Energies are electronic ones, extrapolated to no smearing, with no zero-point, thermal or entropy terms and no spin–orbit coupling. They hold for this slab and coverage, and the slab's size wasn't varied for this case."], "doubts": ["Some of these results are doubtful; see the notes after them."], "values": [{"quantity": "segregation energy to the top atomic layer, with further reactions"}, {"quantity": "segregation energy to the second atomic layer"}, {"quantity": "segregation energy to the third atomic layer"}, {"quantity": "segregation energy to the fourth atomic layer"}, {"quantity": "segregation energy to the top atomic layer, with that site's H gone to the gas as ½ H₂"}], "notes": ["HSE06-D3(BJ)'s values are less sure, since the program warned of the state “As in the second atomic layer”, the state “As in the third atomic layer”, the state “As in the fourth atomic layer” and the state “As in the eighth atomic layer” (density in vacuum).", "In HSE06-D3(BJ) the total moment of 4 of the states doesn't fit the number of electrons, since levels are partly filled over the k-points. A state with a gap may lie lower in that method.", "rev-vdW-DF2's values are less sure, since the program warned of the state “As in the second atomic layer”, the state “As in the third atomic layer”, the state “As in the fourth atomic layer” and the state “As in the eighth atomic layer” (density in vacuum).", "RPBE's values are less sure, since the program warned of the state “As in the second atomic layer”, the state “As in the third atomic layer”, the state “As in the fourth atomic layer” and the state “As in the eighth atomic layer” (density in vacuum).", "r²SCAN+rVV10 on a finer k-mesh's values are less sure, since the program warned of the state “As in the second atomic layer”, the state “As in the third atomic layer”, the state “As in the fourth atomic layer” and the state “As in the eighth atomic layer” (density in vacuum)."], "states": {"about": "All of these are r²SCAN+rVV10's, unless a key names another method. An atom's number is its place in the cell, and a bonded neighbour is any atom within about 1.3 times the sum of the covalent radii, which at a saddle can be a mere contact. Atoms' moments are Hirshfeld's. A slab's gap and edges are those of the whole thin slab at its k-points, surface states and underside included, so they aren't the material's own. Those points omit Γ, so they can overstate even the slab's gap, and serve only to compare states. Where a molecule has no bound empty level, its LUMO is a state of its box. The dipole is the whole cell's, and is positive where its positive end is on top.", "each": [{"state": "As in the top atomic layer", "formula": "AsC₁₉₁H₃₂", "forms_relaxed_by_dft": 1, "bonded_neighbours_Å": {"As6": "C22 1.89, C18 1.89, C23 1.89"}, "bader_charges_e": {"As6": 1.0}, "moments_muB": {"cell": 1.0, "H223": 0.64, "As6": 0.17}, "gap_eV": {"r²SCAN+rVV10": 1.84, "HSE06-D3(BJ)": 2.46}, "band_edges_from_the_vacuum_eV": {"r²SCAN+rVV10": {"highest_filled": -4.18, "lowest_empty": -2.34}, "HSE06-D3(BJ)": {"highest_filled": -4.58, "lowest_empty": -2.12}}, "dipole_e_Å": -0.31, "positions_Å": "As6 2.52 2.90 18.43; C18 2.51 1.33 17.39; C22 1.15 3.69 17.39; C23 3.88 3.70 17.39"}, {"state": "As in the second atomic layer", "formula": "AsC₁₉₁H₃₂", "forms_relaxed_by_dft": 1, "bonded_neighbours_Å": {"As18": "C6 1.78, C1 1.78, C2 1.78, C34 1.90"}, "bader_charges_e": {"As18": 1.59}, "moments_muB": {"cell": 0.54}, "gap_eV": {"r²SCAN+rVV10": 0.0, "HSE06-D3(BJ)": 0.0}, "dipole_e_Å": -0.38, "positions_Å": "C1 1.01 0.58 18.03; C2 4.02 0.58 18.03; C6 2.52 3.19 18.03; As18 2.52 1.45 17.65; C34 2.52 1.45 15.75"}, {"state": "As in the third atomic layer", "formula": "AsC₁₉₁H₃₂", "forms_relaxed_by_dft": 1, "bonded_neighbours_Å": {"As34": "C55 1.77, C50 1.77, C54 1.77, C18 1.82"}, "bader_charges_e": {"As34": 1.65}, "moments_muB": {"cell": 0.32}, "gap_eV": {"r²SCAN+rVV10": 0.0, "HSE06-D3(BJ)": 0.0}, "dipole_e_Å": -0.18, "positions_Å": "C18 2.52 1.45 17.75; As34 2.52 1.45 15.93; C50 2.52 -0.19 15.26; C54 1.09 2.27 15.26; C55 3.94 2.27 15.26"}, {"state": "As in the fourth atomic layer", "formula": "AsC₁₉₁H₃₂", "forms_relaxed_by_dft": 1, "bonded_neighbours_Å": {"As54": "C38 1.76, C34 1.76, C33 1.76, C70 1.77"}, "bader_charges_e": {"As54": 1.71}, "moments_muB": {"cell": -0.25}, "gap_eV": {"r²SCAN+rVV10": 0.0, "HSE06-D3(BJ)": 0.0}, "dipole_e_Å": -0.12, "positions_Å": "C33 -0.18 1.35 15.93; C34 2.69 1.35 15.93; C38 1.26 3.84 15.93; As54 1.26 2.18 15.33; C70 1.26 2.18 13.56"}, {"state": "As in the eighth atomic layer", "formula": "AsC₁₉₁H₃₂", "forms_relaxed_by_dft": 1, "bonded_neighbours_Å": {"As114": "C102 1.76, C97 1.76, C98 1.76, C130 1.76"}, "bader_charges_e": {"As114": 1.72}, "moments_muB": {"cell": 0.08}, "gap_eV": {"r²SCAN+rVV10": 0.0, "HSE06-D3(BJ)": 0.0}, "dipole_e_Å": -0.02, "positions_Å": "C97 1.08 0.62 11.81; C98 3.95 0.62 11.81; C102 2.52 3.11 11.81; As114 2.52 1.45 11.22; C130 2.52 1.45 9.46"}, {"state": "As in the top atomic layer, without that site's H", "formula": "AsC₁₉₁H₃₁", "forms_relaxed_by_dft": 1, "bonded_neighbours_Å": {"As6": "C23 1.89, C18 1.89, C22 1.89"}, "bader_charges_e": {"As6": 0.93}, "gap_eV": {"r²SCAN+rVV10": 3.14, "HSE06-D3(BJ)": 3.51}, "band_edges_from_the_vacuum_eV": {"r²SCAN+rVV10": {"highest_filled": -3.89, "lowest_empty": -0.75}, "HSE06-D3(BJ)": {"highest_filled": -4.29, "lowest_empty": -0.79}}, "dipole_e_Å": -0.17, "positions_Å": "As6 2.52 2.90 18.44; C18 2.52 1.33 17.39; C22 1.15 3.69 17.39; C23 3.88 3.69 17.39"}, {"state": "H₂ in the gas", "formula": "H₂", "bonded_neighbours_Å": {"H1": "H2 0.74"}, "bader_charges_e": {"H1": 0.0}, "homo_lumo_gap_eV": {"r²SCAN+rVV10": 10.91, "HSE06-D3(BJ)": 11.48}}]}, "notes_on_the_results": {"doubts": ["In at least one state a carrier lies partly on the slab's held underside, so the energies may differ from a thick crystal's.", "As DFT relaxed the state “As in the top atomic layer”, As6–H223 parted, so that H came loose.", "The slab is bonded otherwise in the state “As in the top atomic layer” than in “As in the eighth atomic layer” (As6–H223 parted), so the energy between them includes that rebuilding.", "The program warned of the electronic state or energy of the state “As in the second atomic layer” (density in vacuum).", "The program warned of the electronic state or energy of the state “As in the third atomic layer” (density in vacuum).", "The program warned of the electronic state or energy of the state “As in the fourth atomic layer” (density in vacuum).", "The program warned of the electronic state or energy of the state “As in the eighth atomic layer” (density in vacuum)."]}, "run_times": ["r²SCAN+rVV10 relaxation in our DFT code, with the learned potential PET-MAD choosing the steps, 6 runs (223 to 224 atoms): 74 to 2,692 s each on 16 vCPUs (AMD EPYC, Intel Xeon).", "r²SCAN+rVV10 single point in our DFT code, with a search for lower electronic states, 7 runs (223 to 224 atoms): 132 to 1,455 s each on 16 vCPUs (AMD EPYC, AMD EPYC 9755, Intel Xeon, Intel Xeon 6975P-C).", "r²SCAN+rVV10 relaxation of a molecule in our DFT code, with the learned potential PET-MAD choosing the steps (2 atoms): 15 s on 8 vCPUs (AMD EPYC).", "r²SCAN+rVV10 single point of a molecule in our DFT code, with a search for lower electronic states, 2 runs (2 atoms): 18 to 20 s each on 8 vCPUs (AMD EPYC).", "rev-vdW-DF2 single point in our DFT code, with a search for lower electronic states, 6 runs (223 to 224 atoms): 149 to 1,476 s each on 16 vCPUs (AMD EPYC, Intel Xeon).", "RPBE single point in our DFT code, with a search for lower electronic states, 6 runs (223 to 224 atoms): 123 to 2,107 s each on 16 vCPUs (AMD EPYC, Intel Xeon).", "HSE06-D3(BJ) single point in our DFT code, with a search for lower electronic states, 6 runs (223 to 224 atoms): 21 to 85 s each on one H100.", "ωB97M-V single point in our DFT code, with a search for lower electronic states, 2 runs (223 to 224 atoms): 42 to 46 s each on one H100.", "r²SCAN+rVV10 single point in our DFT code, with a search for lower electronic states, 5 runs (224 atoms): 231 to 892 s each on 32 vCPUs (AMD EPYC).", "rev-vdW-DF2 single point of a molecule in our DFT code, with a search for lower electronic states (2 atoms): 9 s on 8 vCPUs (AMD EPYC).", "RPBE single point of a molecule in our DFT code, with a search for lower electronic states (2 atoms): 6 s on 8 vCPUs (AMD EPYC).", "HSE06-D3(BJ) single point of a molecule in our DFT code, with a search for lower electronic states (2 atoms): 9 s on 8 vCPUs (AMD EPYC).", "ωB97M-V single point of a molecule in our DFT code, with a search for lower electronic states (2 atoms): 22 s on 8 vCPUs (AMD EPYC)."]}